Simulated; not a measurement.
{"formula": "La3Pd12Ga", "space_group": "P4/mmm", "property": "Bader charges", "method": {"name": "r²SCAN, with Bader's analysis of the density", "program": "our DFT code", "known_error": "In our tests on over 100 crystals, our DFT code's and VASP's mean charges of an element differed by 0.01 e in the median, and by about 0.3 e at most, in perchlorates, where our DFT code's match a calculation with all the electrons."}, "notes": ["Sites are numbered by element in the order of the structure's list, and are given only where an element's atoms differ by 0.05 e or more.", "A Bader charge is not an oxidation state: in a salt it's usually smaller, and in an alloy it also counts how the atoms share the space.", "Our own script averages the atoms' charges, and gives any maximum of the density on a bond between two like atoms of a non-metal or metalloid to those atoms.", "Electrons between the atoms, as in an electride, count as an atom's unless the density has a maximum there."], "structure": {"cell": {"a": 4.183, "c": 16.107}, "sites": [["La", "1a", 0, 0, 0], ["La", "2g", 0, 0, 0.2629], ["Pd", "1c", 0.5, 0.5, 0], ["Pd", "1d", 0.5, 0.5, 0.5], ["Pd", "2h", 0.5, 0.5, 0.2624], ["Pd", "4i", 0, 0.5, 0.1306], ["Pd", "4i", 0, 0.5, 0.3942], ["Ga", "1b", 0, 0, 0.5]], "relaxed_in": "r²SCAN", "starting_structure": "a calculated one from the Alexandria database"}, "values": {"mean_charges_e": {"La": 1.47, "Pd": -0.42, "Ga": 0.66}, "charges_of_unlike_sites_e": {"Pd1": -0.48, "Pd2": -0.17, "Pd3": -0.5, "Pd4": -0.48, "Pd5": -0.38}, "mean_basin_volumes_Å3": {"La": 18.1, "Pd": 17.9, "Ga": 12.4}}, "ground_state": {"method": "r²SCAN", "program": "our DFT code", "energy_above_hull_meV_per_atom": 34, "magnetic_order": "none"}, "run_times": {"this_property": ["Our DFT code, r²SCAN single point with Bader charges (16 atoms, 324 k-points): 91 s on 4 vCPUs (Intel Xeon)."]}}